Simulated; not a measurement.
{"formula": "YbTe", "space_group": "Fm-3m", "property": "the elastic constants, and the bulk, shear and Young's moduli, in a hybrid", "method": {"name": "small strains in a hybrid, starting from the crystal as relaxed in HSEsol", "program": "dft", "run_in": "HSEsol", "as_run": ["The DFT code strained the relaxed crystal in HSEsol. Its stresses aren't corrected for its coarse k-mesh, since r²SCAN may not hold this insulator's state."], "in_general": "The crystal is strained slightly along each independent direction, in the hybrid that relaxed it and its own magnetic order. Each cell's atoms are relaxed on a coarse k-mesh, and r²SCAN's change of stress on a fine one corrects for that, except in a magnetic or correlated insulator, or where a strain nearly closes r²SCAN's gap. The moduli are Hill's means at 0 K. The DFT code relaxes the crystal and each strained cell's atoms, and gives the stresses. Our own scripts combine them and fit the constants."}, "caution": "Some of these results are doubtful; see the notes after them.", "values": {"bulk_modulus_in_GPa": 41, "shear_modulus_in_GPa": 29, "Young's_modulus_in_GPa": 70}, "structure": {"cell": {"a": 6.309}, "sites": [["Yb", "4a", 0, 0, 0], ["Te", "4b", 0.5, 0.5, 0.5]], "relaxed_in": "HSEsol", "starting_structure": "a measured one from the Crystallography Open Database"}, "notes_on_the_results": {"notes": ["The DFT code strained the relaxed crystal in HSEsol. Its stresses aren't corrected for its coarse k-mesh, since r²SCAN may not hold this insulator's state.", "Elastic constants in GPa (atoms relaxed under strains of about 1%): C₁₁ = 104, C₁₂ = 10.2, C₄₄ = 20.5.", "A polycrystal, by Hill's mean: bulk modulus 41.5 GPa, shear modulus 28.7 GPa, Young's modulus 70.1 GPa, Poisson's ratio 0.22."]}, "run_times": {"this_calculation": ["HSEsol relaxation in a fixed cell for the elastic constants, 3 runs (2 atoms, 9×9×9 k-mesh, 1 step): 20 to 55 s each on 16 vCPUs (AMD EPYC), summing to 1.9 min."]}}